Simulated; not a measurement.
{"formula": "Mg2Ge3O8", "space_group": "C2/m", "property": "Seebeck coefficient against doping and temperature", "of": {"carriers": "electrons"}, "method": {"name": "Boltzmann equation at a constant relaxation time, on r²SCAN's bands with spin–orbit coupling", "program": "The DFT code and BoltzTraP2 26.3.1"}, "notes": ["BoltzTraP2 interpolated the bands from 401 k-points that symmetry leaves distinct, and misses further points near the edges by about 1 meV.", "Each mass is that of one parabolic band with as many electrons and the same conductivity or Seebeck coefficient.", "The values without an axis are for grains of all orientations side by side. In so low a symmetry the axes are the conductivity's principal ones, which are found anew at each doping and temperature.", "While one sign of carrier conducts, the coefficient depends on how the relaxation time changes with energy, and not on its length. The second set of values has scattering in proportion to the density of states, which in doped crystals missed measurements by more, nearly always falling short, and sometimes had the wrong sign.", "The highest power factor is sought among the dopings of 10¹⁷ to 10²¹ per cm³ that give the coefficient the carriers' own sign, and leave the Fermi level within 0.5 eV of the gap.", "Doping only moves the Fermi level in the static crystal's bands, which is crude at 10²¹ per cm³. Phonon drag and polarons are left out, and whether the crystal can be so doped or so heated isn't calculated.", "The remaining notes are on the crystal's structure and ground state.", "The gap in r²SCAN is typically 20 to 30% too narrow, by our tests."], "caution": "Some of these results are doubtful; see the notes after them.", "values": {"net_doping_per_cm3": [1e+18, 1e+19, 1e+20, 1e+21], "seebeck_coefficient_microvolt_per_K": {"300 K": [-359, -173, -50, null], "600 K": [-449, -255, -94, null], "900 K": [-502, -307, -131, null]}, "seebeck_coefficient_with_scattering_by_density_of_states_microvolt_per_K": {"300 K": [-310, -133, -30, null], "600 K": [-399, -209, -61, null], "900 K": [-451, -257, -90, null]}, "seebeck_coefficient_by_axis_microvolt_per_K": {"best conducting": {"300 K": [-359, -173, -50, null], "600 K": [-449, -256, -95, null], "900 K": [-503, -308, -133, null]}, "second": {"300 K": [-359, -173, -50, null], "600 K": [-449, -255, -94, null], "900 K": [-502, -307, -132, null]}, "third": {"300 K": [-358, -172, -49, null], "600 K": [-448, -254, -93, null], "900 K": [-501, -305, -130, null]}}, "conductivity_over_relaxation_time_1e18_per_ohm_m_s": {"300 K": [0.08, 0.79, 7.4, null], "600 K": [0.077, 0.77, 7.3, null], "900 K": [0.075, 0.75, 7.1, null]}, "conductivity_over_relaxation_time_by_axis_1e18_per_ohm_m_s": {"best conducting": {"300 K": [0.089, 0.89, 8.3, null], "600 K": [0.087, 0.86, 8.2, null], "900 K": [0.085, 0.84, 8.1, null]}, "second": {"300 K": [0.084, 0.84, 7.8, null], "600 K": [0.082, 0.81, 7.7, null], "900 K": [0.079, 0.79, 7.6, null]}, "third": {"300 K": [0.066, 0.65, 6.0, null], "600 K": [0.064, 0.63, 5.9, null], "900 K": [0.061, 0.61, 5.8, null]}}, "fermi_level_above_the_conduction_band_bottom_eV": {"300 K": [-0.04, 0.03, 0.21, null], "600 K": [-0.14, -0.01, 0.2, null], "900 K": [-0.26, -0.07, 0.18, null]}, "conductivity_mass_in_electron_masses": {"300 K": [0.35, 0.36, 0.38, null], "600 K": [0.36, 0.37, 0.39, null], "900 K": [0.38, 0.38, 0.39, null]}, "seebeck_mass_in_electron_masses": {"300 K": [0.35, 0.35, 0.36, null], "600 K": [0.35, 0.35, 0.36, null], "900 K": [0.36, 0.36, 0.36, null]}, "highest_power_factor_over_relaxation_time_1e10_W_per_m_K2_s": {"300 K": 2.5, "600 K": 6.8, "900 K": 12}, "doping_at_that_power_factor_per_cm3": {"300 K": 2e+19, "600 K": 5e+19, "900 K": 1e+20}, "seebeck_coefficient_at_that_power_factor_microvolt_per_K": {"300 K": -130, "600 K": -132, "900 K": -134}, "gap_of_these_bands_eV": 4.16}, "structure": {"cell": {"a": 9.912, "b": 5.691, "c": 4.882, "beta": 102.67}, "sites": [["Mg", "4i", 0.2874, 0, 0.8953], ["Ge", "2a", 0, 0, 0], ["Ge", "4h", 0, 0.2603, 0.5], ["O", "4i", 0.0999, 0, 0.3728], ["O", "4i", 0.3946, 0, 0.5992], ["O", "8j", 0.1135, 0.2262, 0.8697]], "relaxed_in": "r²SCAN", "starting_structure": "a calculated one from the Alexandria database"}, "ground_state": {"method": "r²SCAN", "program": "dft", "energy_above_hull_meV_per_atom": 37, "magnetic_order": "none"}, "notes_on_the_results": {"notes": ["The bands have a gap of 4.16 eV, against a gap of 4.16 eV without spin–orbit coupling.", "Within 0.3 eV of their bottom, the conduction bands have minima at Γ (one valley).", "A null Seebeck coefficient at one doping is where the Fermi level would lie over 0.5 eV beyond the gap, which wasn't calculated."], "on_the_method": {"known_error": "In our only tests with gaps over 1 eV in r²SCAN, on three oxides and TiCoSb, whose gaps reach 2.2 eV, it fell short of all 14 measured coefficients, typically by a third."}}, "run_times": {"this_property": ["r²SCAN+SOC single point with band energies, 3 runs (13 atoms, 64 k-points): from 10 s (bands at 46 k-points) to 35 s (bands at 301 k-points) on 16 vCPUs (AMD EPYC), summing to 61 s.", "BoltzTraP2, band interpolation and Boltzmann transport (13 atoms, 10 bands, 401 irreducible k-points): 8 s on 4 vCPUs (Intel Xeon).", "BoltzTraP2, band interpolation and search for valleys (13 atoms, 10 bands, 401 irreducible k-points): 4 s on 4 vCPUs (Intel Xeon).", "Together these used 17 vCPU-minutes."]}}